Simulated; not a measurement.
{"formula": "Y2IrSn", "space_group": "P4/mmm", "property": "orbital make-up of the electronic states", "method": {"name": "r²SCAN, with Löwdin's projections of the states", "program": "our DFT code", "known_error": "In our tests on 61 crystals, our DFT code and VASP agreed within 0.05 eV on a centre and 1 point on a share nine times in ten, but another choice of orbitals often changes a share by 10 to 60% of itself, and typically moves a centre by 0.1 eV, or by 0.3 for an early metal's d and 0.7 for a metal's p."}, "notes": ["Our DFT code projects the states on free atoms' orbitals, made orthogonal by Löwdin's method, and our own script averages over energy, so counts and shares are approximate.", "A shell's centre is the mean energy of the middle 80% of its filled states, over all its element's atoms, and its marks are the means around their 10% and 90% points. Its count includes its share of the bonds, so a formally empty shell has one too.", "Energies are from the Fermi level, and states are counted down to −12 eV, or −17 for Y 4d, Sn 5s and Sn 5p. A shell may have gaps between its marks, so its centre is a mean and needn't be a level. Weight in a distant band can pull a mark far out, and the centre too.", "Densities of states are of both spins, and are converged to about 5%, except beside narrow peaks and in dips. Those at the Fermi level are averaged over about 0.1 eV, so beside a steep edge they take in its tail.", "The rest of the states lies in shells that aren't named, such as most elements' outer s, or in no orbital, as between the atoms. Most metals' empty p shells aren't projected on, so their neighbours' counts and shares take in part of that weight.", "The d shell of Y is wide enough to take in part of the neighbours' states, so its weight in the filled states and at the Fermi level can be too high.", "These states are calculated without spin–orbit coupling, which would split Ir 5d and Sn 5p."], "structure": {"cell": {"a": 3.409, "c": 8.046}, "sites": [["Y", "2g", 0, 0, 0.2128], ["Ir", "1c", 0.5, 0.5, 0], ["Sn", "1d", 0.5, 0.5, 0.5]], "relaxed_in": "r²SCAN", "starting_structure": "a calculated one from the Alexandria database"}, "values": {"filled_shells": {"Y 4d": {"electrons_per_atom": 2.1, "centre_eV": -2.74, "lower_mark_eV": -5.4, "upper_mark_eV": -0.7}, "Ir 5d": {"electrons_per_atom": 8.0, "centre_eV": -2.74, "lower_mark_eV": -3.8, "upper_mark_eV": -1.5}, "Sn 5s": {"electrons_per_atom": 1.4, "centre_eV": -7.54, "lower_mark_eV": -9.3, "upper_mark_eV": -3.4}, "Sn 5p": {"electrons_per_atom": 2.9, "centre_eV": -2.57, "lower_mark_eV": -5.5, "upper_mark_eV": -0.8}}, "states_at_the_fermi_level_per_eV_per_atom": 0.62, "mean_states_per_eV_per_atom_in_ranges_from_the_fermi_level": {"−1.5 to 0 eV": 0.44, "−0.3 to 0 eV": 0.47, "0 to 0.3 eV": 0.56, "0 to 1.5 eV": 0.8}, "shares_at_the_fermi_level_percent": {"Y 4d": 43, "Ir 5d": 35, "Sn 5p": 11, "Sn 5s": 1, "the rest": 10}, "states_at_the_fermi_level_per_eV_per_atom_of_its_element": {"Y 4d": 0.53, "Ir 5d": 0.87, "Sn 5s": 0.035, "Sn 5p": 0.28}}, "ground_state": {"method": "r²SCAN", "program": "our DFT code", "energy_above_hull_meV_per_atom": 93, "magnetic_order": "none"}, "notes_on_the_results": {"notes": ["Within 1.5 eV of the Fermi level the density of states, per eV and atom and averaged over about 0.1 eV, is highest (1.21) at +1.00 eV. Within 1.5 eV of the Fermi level it is lowest (0.26) at −0.75 eV.", "The remaining notes are on the crystal's structure and ground state.", "Another structure of this formula, one from Alexandria in space group P2_1/m, lies 85 meV per atom below the crystal."]}, "run_times": {"this_property": ["Our DFT code, r²SCAN single point with density of states (4 atoms, 500 k-points, 2,888-point k-mesh for the density of states): 40 s on 4 vCPUs (Intel Xeon)."]}}